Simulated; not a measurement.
{"formula": "BaIn2", "space_group": "Imma", "property": "Seebeck coefficient against doping and temperature", "of": {"carriers": "holes"}, "method": {"name": "Boltzmann equation at a constant relaxation time, on HSE06's bands with spin–orbit coupling, as our own script fitted them to its levels and r²SCAN's", "program": "The DFT code and BoltzTraP2 26.3.1", "known_error": "In our tests on five undoped semimetals at 300 K, it had the wrong sign in two, and missed the measured coefficients by 8 to 79 μV/K, while it gave another, Fe₂VAl, a false gap of about 1 eV. In later tests with the DFT code on ScAs and WSi₂, whose bands overlap by over 1 eV, it had the right signs, and missed their small coefficients by up to 7 μV/K. Our only test on a doped crystal whose bands overlap by over 0.1 eV in r²SCAN was Cu₃SbSe₄, which is really a semiconductor, and there it missed measured coefficients by up to 370 μV/K."}, "notes": ["Each mass is that of one parabolic band with as many holes and the same conductivity or Seebeck coefficient. Those are of the holes alone, and count the undoped crystal's own among them.", "The values without an axis are for grains of all orientations side by side.", "While one sign of carrier conducts, the coefficient depends on how the relaxation time changes with energy, and not on its length. The second set of values has scattering in proportion to the density of states, which in doped crystals missed measurements by more, nearly always falling short, and sometimes had the wrong sign. Among undoped semimetals it had the measured sign in CoSi, NbP, NbAs, TaAs and ScAs, but on r²SCAN's bands not in Fe₂VAl.", "Doping only moves the Fermi level in the static crystal's bands, which is crude at 10²¹ per cm³. Phonon drag and polarons are left out, and whether the crystal can be so doped or so heated isn't calculated."], "caution": "Some of these results are doubtful; see the notes after them.", "values": {"net_doping_per_cm3": [1e+18, 1e+19, 1e+20, 1e+21], "seebeck_coefficient_microvolt_per_K": {"300 K": [1, 1, 2, 10], "600 K": [2, 2, 4, 15], "900 K": [4, 4, 5, 19]}, "seebeck_coefficient_with_scattering_by_density_of_states_microvolt_per_K": {"300 K": [-11, -10, -7, 9], "600 K": [-15, -14, -11, 11], "900 K": [-11, -11, -9, 7]}, "seebeck_coefficient_by_axis_microvolt_per_K": {"a": {"300 K": [-8, -8, -8, 10], "600 K": [-14, -14, -13, 10], "900 K": [-15, -15, -14, 8]}, "b": {"300 K": [4, 4, 7, 13], "600 K": [9, 10, 12, 24], "900 K": [12, 13, 16, 30]}, "c": {"300 K": [15, 15, 15, 7], "600 K": [25, 25, 25, 15], "900 K": [30, 30, 30, 23]}}, "conductivity_over_relaxation_time_1e18_per_ohm_m_s": {"300 K": [95, 95, 96, 110], "600 K": [97, 97, 98, 110], "900 K": [100, 100, 100, 110]}, "conductivity_over_relaxation_time_by_axis_1e18_per_ohm_m_s": {"a": {"300 K": [140, 140, 140, 130], "600 K": [150, 140, 140, 140], "900 K": [150, 150, 150, 140]}, "b": {"300 K": [64, 64, 64, 86], "600 K": [67, 67, 68, 87], "900 K": [70, 70, 71, 87]}, "c": {"300 K": [80, 80, 83, 110], "600 K": [80, 80, 83, 110], "900 K": [81, 81, 83, 100]}}, "undoped_seebeck_coefficient_microvolt_per_K": {"300 K": 1, "600 K": 2, "900 K": 4}, "undoped_seebeck_coefficient_with_scattering_by_density_of_states_microvolt_per_K": {"300 K": -11, "600 K": -15, "900 K": -11}, "undoped_seebeck_coefficient_by_axis_microvolt_per_K": {"a": {"300 K": -8, "600 K": -14, "900 K": -15}, "b": {"300 K": 4, "600 K": 9, "900 K": 12}, "c": {"300 K": 15, "600 K": 25, "900 K": 30}}, "undoped_conductivity_over_relaxation_time_1e18_per_ohm_m_s": {"300 K": 95, "600 K": 97, "900 K": 100}, "undoped_conductivity_over_relaxation_time_by_axis_1e18_per_ohm_m_s": {"a": {"300 K": 140, "600 K": 150, "900 K": 150}, "b": {"300 K": 64, "600 K": 67, "900 K": 70}, "c": {"300 K": 80, "600 K": 80, "900 K": 81}}, "undoped_carriers_of_each_sign_per_cm3": {"300 K": 3.4e+20, "600 K": 3.8e+20, "900 K": 4.4e+20}, "fermi_level_below_the_valence_band_top_eV": {"300 K": [0.46, 0.47, 0.48, 0.65], "600 K": [0.46, 0.46, 0.48, 0.65], "900 K": [0.46, 0.46, 0.48, 0.65]}, "conductivity_mass_in_electron_masses": {"300 K": [0.19, 0.19, 0.2, 0.3], "600 K": [0.21, 0.21, 0.22, 0.31], "900 K": [0.23, 0.23, 0.24, 0.33]}, "seebeck_mass_in_electron_masses": {"300 K": [0.53, 0.53, 0.56, 0.73], "600 K": [0.51, 0.52, 0.54, 0.64], "900 K": [0.53, 0.53, 0.55, 0.6]}, "highest_power_factor_over_relaxation_time_1e10_W_per_m_K2_s": {"300 K": 1.1, "600 K": 2.6, "900 K": 3.9}, "doping_at_that_power_factor_per_cm3": {"300 K": 1e+21, "600 K": 1e+21, "900 K": 1e+21}, "seebeck_coefficient_at_that_power_factor_microvolt_per_K": {"300 K": 10, "600 K": 15, "900 K": 19}, "overlap_of_these_bands_eV": 0.81}, "structure": {"cell": {"a": 5.28, "b": 8.61, "c": 8.606}, "sites": [["Ba", "4e", 0, 0.25, 0.0479], ["In", "8h", 0, 0.0686, 0.6609]], "relaxed_in": "r²SCAN", "starting_structure": "a calculated one from the Materials Project"}, "ground_state": {"method": "r²SCAN", "program": "dft", "energy_above_hull_meV_per_atom": 0, "magnetic_order": "none"}, "notes_on_the_results": {"notes": ["The bands are r²SCAN's, corrected by a fit to HSE06's own levels at 54 k-points. Near the edges the fit misses a point that is left out of it by about 18 meV, on average.", "The bands have an overlap of 0.81 eV, against an overlap of 0.79 eV in r²SCAN with spin–orbit coupling. A narrow gap or an overlap can change much with the method, and these results with it.", "Within 0.3 eV of their top, the valence bands have maxima at a point near k = (0.02, 0.98, 0.02) (2 valleys) and at a point near k = (0.18, 0.96, 0.02) (2 valleys, 0.09 eV lower). Here k is in the reciprocal axes of the conventional cell. Valleys with a barrier of under 15 meV between them count as one.", "BoltzTraP2 interpolated the bands from 748 k-points that symmetry leaves distinct, and misses further points in and around the overlap by about 6 meV.", "If the real crystal has a gap, even HSE06 may leave it too narrow or closed, since the structure was relaxed without one, which can move the bonds that set it.", "The undoped crystal's own electrons and holes change the coefficient by 10 μV/K or more up to 10²¹ per cm³ at 300 K, up to 10²¹ at 600 K and up to 10²¹ at 900 K, and the second set's often at heavier doping and lower temperature too. Those values hang on the overlap, and on giving electrons and holes the same relaxation time.", "The undoped values hang on the overlap, and the coefficient above all on the assumption that electrons and holes have the same relaxation time. At 300, 600 and 900 K the two sets disagree even in its sign, so the bands alone don't settle it.", "The highest power factor is sought among the dopings of 10¹⁷ to 10²¹ per cm³ that give the coefficient the carriers' own sign, and leave the Fermi level within 0.5 eV of the overlap. At 300, 600 and 900 K it is still rising at one of those limits. At 300, 600 and 900 K its coefficient is under 100 μV/K in size, so the carriers' own conduction of heat would leave a poor thermoelectric.", "The remaining notes are on the crystal's structure and ground state.", "Learned potentials relaxed some other structures of this formula and put them higher, and DFT didn't calculate them, so one may still be lower."]}, "run_times": {"this_property": ["r²SCAN+SOC single point with band energies, 10 runs (6 atoms, 256 k-points): from 10 s (bands at 13 k-points) to 33 s (bands at 133 k-points) on 16 vCPUs (AMD EPYC), summing to 3.7 min.", "Gaussian-process model of a hybrid's correction to the bands, 4 runs: 2 s each on 4 vCPUs (AMD EPYC), summing to 8 s.", "HSE06+SOC single point with band energies, 3 runs (6 atoms, 45 k-points, light settings): from 5.9 min (bands at 12 k-points) to 10 min (bands at 18 k-points) on 16 vCPUs (AMD EPYC), summing to 23 min.", "BoltzTraP2, band interpolation and Boltzmann transport (6 atoms, 8 bands, 748 irreducible k-points): 18 s on 4 vCPUs (AMD EPYC).", "BoltzTraP2, band interpolation and search for valleys (6 atoms, 8 bands, 748 irreducible k-points): 16 s on 4 vCPUs (AMD EPYC).", "Together these used 7.3 vCPU-hours."]}}